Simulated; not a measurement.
{"formula": "MgNi6P4", "space_group": "P-6m2", "property": "relaxed structure and formation energy", "method": {"name": "r²SCAN", "program": "dft", "known_error": "On compounds other than oxides and halides in our tests, it missed measured formation enthalpies by 0.06 eV per atom and volumes by 1.6% on average. Its competing phases and elements may have used any of our builds. Put on one zero, their energies agreed within 0.13 meV per atom in nine of ten, but about one magnetic run in fifty ended in another state."}, "notes": ["A learned potential took the relaxation's first steps, and DFT finished it. No distortion of lower symmetry was looked for, except any that an order of spins or orbitals brings, so the crystal may be unstable against one.", "The hull is built from a list of measured and predicted phases of these elements, in the same method. Most of those were relaxed by a learned potential and then loosely by DFT, which in a few left the potential's cell as it was.", "In our tests the cohesive energies of 22 transition metals missed by 0.4 eV per atom on average, and a compound carries its elements' errors in proportion.", "The states at the Fermi level are averaged over about 0.1 eV.", "A label such as Ni1 counts that element's sites, in the structure's order.", "The formation energy is relative to hcp Mg, ferromagnetic fcc Ni and black P (measured enthalpies usually start from red P or else from white P, which lies higher).", "Our list of phases has no other structure of this formula, so none was compared."], "values": {"formation_energy_eV_per_atom": -0.542, "energy_above_hull_meV_per_atom": 26, "cohesive_energy_eV_per_atom": 4.47, "band_gap_eV": 0.0, "states_at_fermi_level_per_eV_per_atom": 0.47, "unenhanced_sommerfeld_coefficient_mJ_per_K2_per_mol_of_atoms": 1.12, "density_g_per_cm3": 6.41, "volume_Å3_per_atom": 11.79, "magnetic_order": "none", "dimensions_of_bonding": 3, "is_polar": false, "nearest_neighbours_Å": {"Ni–P": 2.19, "Mg–P": 2.7}, "neighbours": {"Mg": "6 P at 2.70 Å and 6 Ni at 2.84 Å [MgP₆ trigonal prism]", "Ni1": "5 P (1 at 2.33 and 4 at 2.36 Å) and 6 Ni (2 at 2.58 and 4 at 2.67 Å)", "Ni2": "4 P (2 at 2.19 and 2 at 2.31 Å), 6 Ni (4 at 2.67 and 2 at 2.68 Å) and 2 Mg at 2.84 Å [NiP₄ tetrahedron, angles 96 to 112°]", "P1": "9 Ni (6 at 2.31 and 3 at 2.33 Å)", "P2": "6 Ni (2 at 2.19 and 4 at 2.36 Å) and 2 Mg at 2.70 Å"}, "shortest_distances_of_other_pairs_Å": {"Mg–Mg": 3.42}, "lowest_mixture_of_other_formulas": [{"formula": "Mg2Ni12P7", "space_group": "P-6", "share_of_atoms": 0.712, "formation_energy_eV_per_atom": -0.577, "structure_is_by_analogy": true}, {"formula": "Ni5P4", "space_group": "P6_3mc", "share_of_atoms": 0.25, "formation_energy_eV_per_atom": -0.504, "structure_is_from": "the Materials Project"}, {"formula": "Mg3P2", "space_group": "Ia-3", "share_of_atoms": 0.038, "formation_energy_eV_per_atom": -0.824, "structure_is_from": "the Materials Project"}], "energy_above_that_mixture_meV_per_atom": 26}, "structure": {"cell": {"a": 6.623, "c": 3.415}, "sites": [["Mg", "1a", 0, 0, 0], ["Ni", "3j", 0.5369, 0.4631, 0], ["Ni", "3k", 0.1982, 0.8018, 0.5], ["P", "1c", "1/3", "2/3", 0], ["P", "3k", 0.8173, 0.1827, 0.5]], "relaxed_in": "r²SCAN", "before_relaxation": {"source": "a calculated one from the Alexandria database", "space_group": "P-6m2", "cell": {"a": 6.665, "c": 3.454}, "sites": [["Mg", "1a", 0, 0, 0], ["Ni", "3j", 0.5365, 0.4635, 0], ["Ni", "3k", 0.1981, 0.8019, 0.5], ["P", "1c", "1/3", "2/3", 0], ["P", "3k", 0.8161, 0.1839, 0.5]]}}, "notes_on_the_results": {"notes": ["Through its 6 P, Mg shares faces with 2 Mg, edges with 12 Ni, and corners with 12 Ni. Through its 5 P, Ni1 shares edges with 2 Mg and 8 Ni, and corners with 4 Mg and 12 Ni (Ni–P–Ni 120 to 132°). Through its 4 P, Ni2 shares edges with 2 Mg and 6 Ni, and corners with 14 Ni (Ni–P–Ni 96 to 141°).", "The relaxed crystal is itself among the listed phases, one built by analogy with a form of MgCo₆P₄.", "No lower state came from starting with parallel or opposed spins."]}, "run_times": {"relaxation_and_ground_state": ["The learned potential PET-OMat, first guess at the structure, which DFT may not use (11 atoms): 10 s on 4 vCPUs (AMD EPYC).", "r²SCAN single point, 10 runs (11 atoms): from 9 s (270 k-points, light settings) to 22 s (270 k-points, spin-polarised, light settings) on 4 vCPUs (AMD EPYC), summing to 2.2 min.", "r²SCAN single point, 2 runs (22 atoms, spin-polarised, light settings): 7 s (135 k-points) and 13 s (180 k-points) on 16 vCPUs (AMD EPYC).", "r²SCAN relaxation (11 atoms, 396 k-points, 5 steps): 10 s on 16 vCPUs (AMD EPYC).", "r²SCAN single point with band energies (11 atoms, 432 k-points, bands at 158 k-points): 13 s on 16 vCPUs (AMD EPYC).", "Together these used 21 vCPU-minutes."]}}